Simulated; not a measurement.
{"formula": "HfTi2Ni3PdAs4", "space_group": "Pm", "property": "Seebeck coefficient against doping and temperature", "of": {"carriers": "holes"}, "method": {"name": "Boltzmann equation at a constant relaxation time, on r²SCAN's bands with spin–orbit coupling", "program": "The DFT code and BoltzTraP2 26.3.1", "known_error": "In our tests on six undoped semimetals at 300 K, it had the wrong sign in four, and missed the measured coefficients by 9 to 177 μV/K. In later tests with the DFT code on ScAs and WSi₂, whose bands overlap by over 1 eV, it had the right signs, and missed their small coefficients by up to 7 μV/K. Our only test on a doped crystal whose bands overlap by over 0.1 eV in r²SCAN was Cu₃SbSe₄, which is really a semiconductor, and there it missed measured coefficients by up to 340 μV/K."}, "notes": ["BoltzTraP2 interpolated the bands from 652 k-points that symmetry leaves distinct, and misses further points near the edges by about 3 meV.", "Each mass is that of one parabolic band with as many holes and the same conductivity or Seebeck coefficient. Those are of the holes alone, and count the undoped crystal's own among them.", "The values without an axis are for grains of all orientations side by side. In so low a symmetry the axes are the conductivity's principal ones, which are found anew at each doping and temperature.", "While one sign of carrier conducts, the coefficient depends on how the relaxation time changes with energy, and not on its length. The second set of values has scattering in proportion to the density of states, which in doped crystals missed measurements by more, nearly always falling short, and sometimes had the wrong sign. Among undoped semimetals it had the measured sign in CoSi, NbP, NbAs, TaAs and ScAs, but on r²SCAN's bands not in Fe₂VAl.", "Doping only moves the Fermi level in the static crystal's bands, which is crude at 10²¹ per cm³. Phonon drag and polarons are left out, and whether the crystal can be so doped or so heated isn't calculated."], "caution": "Some of these results are doubtful; see the notes after them.", "values": {"net_doping_per_cm3": [1e+18, 1e+19, 1e+20, 1e+21], "seebeck_coefficient_microvolt_per_K": {"300 K": [-14, -13, 0, 42], "600 K": [-5, -5, 3, 43], "900 K": [-2, -2, 2, 28]}, "seebeck_coefficient_with_scattering_by_density_of_states_microvolt_per_K": {"300 K": [23, 22, 15, 18], "600 K": [35, 35, 34, 27], "900 K": [41, 41, 40, 30]}, "seebeck_coefficient_by_axis_microvolt_per_K": {"best conducting": {"300 K": [6, 7, 16, 50], "600 K": [39, 40, 45, 58], "900 K": [44, 44, 46, 51]}, "second": {"300 K": [-54, -53, -35, 44], "600 K": [-70, -69, -58, 38], "900 K": [-55, -55, -49, 12]}, "third": {"300 K": [-26, -25, -11, -13], "600 K": [-62, -61, -58, -49], "900 K": [-87, -87, -87, -80]}}, "conductivity_over_relaxation_time_1e18_per_ohm_m_s": {"300 K": [14, 14, 13, 24], "600 K": [19, 19, 19, 24], "900 K": [23, 23, 23, 26]}, "conductivity_over_relaxation_time_by_axis_1e18_per_ohm_m_s": {"best conducting": {"300 K": [24, 24, 24, 52], "600 K": [32, 32, 33, 50], "900 K": [41, 41, 41, 51]}, "second": {"300 K": [9.7, 9.6, 9.1, 14], "600 K": [14, 14, 13, 15], "900 K": [18, 18, 17, 17]}, "third": {"300 K": [7.3, 7.3, 7.1, 7.7], "600 K": [9.8, 9.7, 9.5, 7.5], "900 K": [11, 11, 11, 8.5]}}, "undoped_seebeck_coefficient_microvolt_per_K": {"300 K": -14, "600 K": -6, "900 K": -2}, "undoped_seebeck_coefficient_with_scattering_by_density_of_states_microvolt_per_K": {"300 K": 23, "600 K": 35, "900 K": 41}, "undoped_seebeck_coefficient_by_axis_microvolt_per_K": {"best conducting": {"300 K": 6, "600 K": 39, "900 K": 44}, "second": {"300 K": -54, "600 K": -70, "900 K": -55}, "third": {"300 K": -26, "600 K": -62, "900 K": -87}}, "undoped_conductivity_over_relaxation_time_1e18_per_ohm_m_s": {"300 K": 14, "600 K": 19, "900 K": 23}, "undoped_conductivity_over_relaxation_time_by_axis_1e18_per_ohm_m_s": {"best conducting": {"300 K": 24, "600 K": 32, "900 K": 41}, "second": {"300 K": 9.7, "600 K": 14, "900 K": 18}, "third": {"300 K": 7.3, "600 K": 9.8, "900 K": 11}}, "undoped_carriers_of_each_sign_per_cm3": {"300 K": 1.9e+20, "600 K": 4e+20, "900 K": 7.1e+20}, "fermi_level_below_the_valence_band_top_eV": {"300 K": [0.12, 0.12, 0.14, 0.25], "600 K": [0.14, 0.15, 0.15, 0.24], "900 K": [0.17, 0.17, 0.17, 0.25]}, "conductivity_mass_in_electron_masses": {"300 K": [0.79, 0.79, 0.82, 1.2], "600 K": [1.1, 1.1, 1.1, 1.4], "900 K": [1.4, 1.4, 1.4, 1.7]}, "seebeck_mass_in_electron_masses": {"300 K": [1.2, 1.2, 1.2, 1.6], "600 K": [1.4, 1.4, 1.4, 1.3], "900 K": [1.2, 1.2, 1.2, 1.1]}, "highest_power_factor_over_relaxation_time_1e10_W_per_m_K2_s": {"300 K": 4.8, "600 K": 4.4, "900 K": 2.0}, "doping_at_that_power_factor_per_cm3": {"300 K": 8e+20, "600 K": 1e+21, "900 K": 1e+21}, "seebeck_coefficient_at_that_power_factor_microvolt_per_K": {"300 K": 47, "600 K": 43, "900 K": 28}, "overlap_of_these_bands_eV": 0.2}, "structure": {"cell": {"a": 6.318, "b": 3.748, "c": 7.221, "beta": 90.35}, "sites": [["Hf", "1a", 0, 0, 0], ["Ti", "1b", 0.0697, 0.5, 0.3839], ["Ti", "1b", 0.5541, 0.5, 0.5006], ["Ni", "1a", 0.3763, 0, 0.2559], ["Ni", "1a", 0.9141, 0, 0.6321], ["Ni", "1b", 0.1593, 0.5, 0.7481], ["Pd", "1b", 0.6764, 0.5, 0.1197], ["As", "1a", 0.2887, 0, 0.582], ["As", "1a", 0.7786, 0, 0.3329], ["As", "1b", 0.2882, 0.5, 0.0682], ["As", "1b", 0.7701, 0.5, 0.7886]], "relaxed_in": "r²SCAN", "starting_structure": "a calculated one from the Open Quantum Materials Database"}, "ground_state": {"method": "r²SCAN", "program": "dft", "energy_above_hull_meV_per_atom": 12, "magnetic_order": "none"}, "notes_on_the_results": {"notes": ["The undoped crystal's own electrons and holes change the coefficient by 10 μV/K or more up to 10²⁰ per cm³ at 300 K, up to 10²¹ at 600 K and up to 10²¹ at 900 K, and the second set's often at heavier doping and lower temperature too. Those values, of which some even have their sign reversed, hang on the overlap, and on giving electrons and holes the same relaxation time. r²SCAN can close a real gap. HSE06 gives these bands no gap.", "The bands have an overlap of 0.20 eV, against an overlap of 0.21 eV without spin–orbit coupling. A narrow gap or an overlap can change much with the method, and these results with it.", "Within 0.3 eV of their top, the valence bands have maxima at a point near k = (0.43, 0, −0.08) (2 valleys). Here k is in the reciprocal axes of the conventional cell. Valleys with a barrier of under 15 meV between them count as one.", "If the real crystal has a gap, even HSE06 may leave it too narrow or closed, since the structure was relaxed without one, which can move the bonds that set it.", "The undoped values hang on the overlap, and the coefficient above all on the assumption that electrons and holes have the same relaxation time. At 300, 600 and 900 K the two sets disagree even in its sign, so the bands alone don't settle it.", "The highest power factor is sought among the dopings of 10¹⁷ to 10²¹ per cm³ that give the coefficient the carriers' own sign, and leave the Fermi level within 0.5 eV of the overlap. At 600 and 900 K it is still rising at one of those limits. At 300, 600 and 900 K its coefficient is under 100 μV/K in size, so the carriers' own conduction of heat would leave a poor thermoelectric."]}, "run_times": {"this_property": ["r²SCAN+SOC single point with band energies, 6 runs (11 atoms, 288 k-points): from 94 s (bands at 70 k-points) to 3.1 min (bands at 129 k-points) on 16 vCPUs, summing to 14 min.", "BoltzTraP2, band interpolation and Boltzmann transport (11 atoms, 24 bands, 652 irreducible k-points): 45 s on 4 vCPUs (Intel Xeon).", "BoltzTraP2, band interpolation and search for valleys (11 atoms, 24 bands, 652 irreducible k-points): 29 s on 4 vCPUs (Intel Xeon).", "Together these used 3.7 vCPU-hours."]}}